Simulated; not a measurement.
{"formula": "DyCuW2O8", "space_group": "P-1", "property": "elastic stiffness", "method": {"name": "r²SCAN, from the stresses under strains of about 1% with the atoms relaxed, at 0 K", "program": "our DFT code", "known_error": "In our tests of r²SCAN on semiconductors and insulators without moments, the bulk modulus was typically 6% from the measured one (167 crystals), and the shear modulus 4%, mostly too high (57)."}, "notes": ["The constants are the independent ones, in Voigt's notation, with x along a and y in the plane of a and b.", "The first three moduli are a polycrystal's, as Hill's means of Reuss's and Voigt's bounds, and they give the sound speeds and the Debye temperature. The hydrostatic bulk modulus is a single crystal's, in the limit of zero pressure. The minimum conductivity is Cahill's estimate of what vibrations alone would carry in the same solid fully disordered, at high temperature, and isn't the crystal's.", "An elastically stable crystal can still have unstable vibrations.", "With 4f held in the core, any softening from those electrons' order or their response to a strain is left out. In our tests on 19 such crystals of trivalent lanthanides, eight of them elements, the bulk modulus was typically 4% from the measured one.", "The values leave out spin–orbit coupling.", "The remaining notes are on the crystal's structure and ground state.", "Dy is calculated as trivalent, with its 4f electrons held in the core, so their moment and levels are left out. Its PAW file is pslibrary's, regenerated with an added f projector that was set by agreement with VASP.", "r²SCAN binds monovalent Cu in oxides too weakly against divalent Cu and the metal, by about 0.1 eV for each Cu atom in our test against measurement. So it makes Cu₂O unstable against CuO and Cu, though the real one is stable.", "r²SCAN puts Cu's and Ag's filled d levels too high, so such a compound's gap is typically 0.8 to 1.5 eV too narrow, and can close.", "The ground state's values with spin–orbit coupling are our DFT code's without it, plus the changes that VASP finds in r²SCAN, since our DFT code can't add it with our PAW files that hold 4f electrons in the core."], "values": {"bulk_modulus_GPa": 99.4, "shear_modulus_GPa": 50.4, "young_modulus_GPa": 129, "poisson_ratio": 0.28, "elastically_stable": true, "elastic_constants_GPa": {"C11": 175, "C12": 97.9, "C13": 53.8, "C22": 247, "C23": 84.2, "C33": 115, "C44": 57.1, "C55": 60.1, "C66": 59.9, "C14": 11.6, "C15": 19.7, "C16": -10.3, "C24": 4.5, "C25": 12.0, "C26": -39.7, "C34": 6.0, "C35": -16.2, "C36": -22.6, "C45": -15.3, "C46": -0.4, "C56": 9.2}, "density_g_per_cm3": 7.78, "hydrostatic_bulk_modulus_GPa": 86.7, "bulk_modulus_bounds_GPa": [86.7, 112], "shear_modulus_bounds_GPa": [45.2, 55.5], "universal_anisotropy_index": 1.4, "bulk_over_shear_modulus": 1.97, "young_moduli_along_x_y_z_GPa": [120, 148, 73.5], "linear_compressibilities_along_x_y_z_per_TPa": [3.33, 0.93, 7.28], "longitudinal_sound_speed_km_per_s": 4.63, "transverse_sound_speed_km_per_s": 2.54, "mean_sound_speed_km_per_s": 2.84, "debye_temperature_K": 361, "minimum_lattice_thermal_conductivity_W_per_m_K": 0.99}, "structure": {"cell": {"a": 5, "b": 6.012, "c": 6.029, "alpha": 109.62, "beta": 91.91, "gamma": 113.22}, "sites": [["Dy", "1a", 0, 0, 0], ["Cu", "1f", 0.5, 0, 0.5], ["W", "2i", 0.2436, 0.4797, 0.6715], ["O", "2i", 0.0061, 0.2544, 0.7868], ["O", "2i", 0.0327, 0.6936, 0.6687], ["O", "2i", 0.4563, 0.2954, 0.5238], ["O", "2i", 0.4907, 0.2661, 0.0711]], "relaxed_in": "r²SCAN", "starting_structure": "a calculated one from the Materials Project"}, "ground_state": {"method": "r²SCAN", "program": "our DFT code", "energy_above_hull_meV_per_atom": 27, "magnetic_order_without_4f_moments": "none"}, "run_times": {"this_property": ["Our DFT code, r²SCAN relaxation in a fixed cell for the elastic constants, 13 runs (12 atoms, 150 k-points): from 14 s (3 steps) to 30 s (5 steps) on 16 vCPUs (AMD EPYC), summing to 4.6 min."]}}